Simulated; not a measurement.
{"formula": "CuFeS2", "space_group": "I-42d", "property": "the optical frequencies, with the atoms that move in each", "method": {"name": "lattice dynamics at Γ, starting from the crystal as relaxed in revTPSS", "program": "VASP 6.6.1", "run_in": "revTPSS", "as_run": ["VASP calculated the vibrations at Γ from displacements in revTPSS, for the relaxed crystal, in its magnetic order."], "in_general": "The harmonic frequencies at the zone centre of the primitive cell are calculated in the ground state's own method and magnetic order, for a metal or an insulator. They leave out the longitudinal shift, anharmonicity and the rest of the zone, so they can't show that a crystal is stable. Against 15 or more crystals' measurements, r²SCAN's and HSE06's highest frequency was typically 2 or 3% off, more if soft. Our DFT code gives the force constants, or VASP the forces on displaced atoms, from which our own scripts take them. The scripts impose the crystal's symmetry and the acoustic sum rule, and find the modes."}, "values": {"lowest_optical_vibration_at_Γ_in_cm⁻¹": 63, "highest_vibration_at_Γ_without_the_longitudinal_shift_in_cm⁻¹": 363}, "structure": {"cell": {"a": 5.243, "c": 10.292}, "sites": [["Cu", "4a", 0, 0, 0], ["Fe", "4b", 0, 0, 0.5], ["S", "8d", 0.2575, 0.25, 0.125]], "relaxed_in": "revTPSS", "starting_structure": "a measured one from the Crystallography Open Database"}, "notes_on_the_results": {"notes": ["VASP calculated the vibrations at Γ from displacements in revTPSS, for the relaxed crystal, in its magnetic order.", "Optical vibrations at Γ in cm⁻¹, each with the element that has the largest share of its kinetic energy: 63 (×2, 71% Cu), 76 (56% Cu), 76 (43% Cu), 88 (×2, 54% Fe), 181 (×2, 51% Cu), 185 (48% Fe), 263 (74% S), 268 (×2, 75% S), 286 (100% S), 292 (100% S), 317 (×2, 62% S), 328 (100% S), 335 (71% S), 351 (×2, 68% S), 363 (71% S). In a polar crystal these are the transverse frequencies.", "Each element's frequency in cm⁻¹, if one of its atoms moved in every primitive cell, all in step, with the other atoms held, as a root mean square over sites and directions: Cu 139, Fe 216 and S 276. The root mean square of all the frequencies at Γ, with the three acoustic ones as zero, is 234 cm⁻¹."]}, "run_times": {"this_calculation": ["VASP, revTPSS forces in one displaced cell for Γ phonons, 7 runs (8 atoms, 245 k-points, spin-polarised): 5.4 to 15 min each on 16 vCPUs, summing to 75 min."]}}